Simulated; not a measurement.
{"formula": "K4Na2SbAs", "space_group": "P-6m2", "property": "spin–orbit splittings at the band edges", "method": {"name": "r²SCAN with spin–orbit coupling", "program": "dft", "known_error": "In our tests on 11 semiconductors with no atom heavier than tellurium, r²SCAN's split-off energies were typically 5% under the measured ones (in Carrier and Wei, arXiv:cond-mat/0403409), while its gaps are usually too narrow, and its spin splittings have had only one test against measurement (Sakano et al., arXiv:1205.3005)."}, "notes": ["The bands, and so the gap, were made self-consistent with spin–orbit coupling, with no atom moved.", "The remaining notes are on the crystal's structure and ground state.", "Without spin–orbit coupling, a narrow gap in r²SCAN+rVV10 of a compound of Sb, Te, Hg or Tl can be too wide as well as too narrow.", "With spin–orbit coupling a gap in r²SCAN+rVV10 is usually too narrow, so it needn't be nearer the real one than the gap without."], "structure": {"cell": {"a": 5.449, "c": 10.658}, "sites": [["K", "2g", 0, 0, 0.3415], ["K", "2h", "1/3", "2/3", 0.1716], ["Na", "1e", "2/3", "1/3", 0], ["Na", "1f", "2/3", "1/3", 0.5], ["Sb", "1a", 0, 0, 0], ["As", "1d", "1/3", "2/3", 0.5]], "relaxed_in": "r²SCAN+rVV10", "starting_structure": "a calculated one from the Open Quantum Materials Database"}, "values": {"r²SCAN_gap_without_the_coupling_eV": 0.71, "r²SCAN_gap_with_the_coupling_eV": 0.57, "valence_top_at": "Γ", "conduction_bottom_at": "Γ", "valence_spin_splitting_meV": 0, "valence_spin_splitting_coefficient_α_eV_Å": "under 0.05", "conduction_spin_splitting_meV": 0, "conduction_spin_splitting_coefficient_α_eV_Å": "under 0.05"}, "ground_state": {"method": "r²SCAN+rVV10", "program": "dft", "energy_above_hull_meV_per_atom": 7, "magnetic_order": "none"}, "notes_on_the_results": {"notes": ["Without the coupling, neither edge is a threefold level that lies clear of the other bands, so no split-off energy is given.", "Spins at the valence edge: the band's two branches lie within 1 meV of each other. Near Γ they have no splitting that is linear in k, or one with a coefficient under 0.05 eV Å.", "Spins at the conduction edge: the band's two branches lie within 1 meV of each other. Near Γ they have no splitting that is linear in k, or one with a coefficient under 0.05 eV Å."]}, "run_times": {"this_property": ["r²SCAN single point, 2 runs (8 atoms): 14 s (75 k-points) and 17 s (196 k-points) on 4 vCPUs (Intel Xeon).", "r²SCAN single point with band energies, 2 runs (8 atoms, 108 k-points): 12 s (bands at 3 k-points) and 25 s (bands at 60 k-points) on 4 vCPUs (Intel Xeon).", "r²SCAN+SOC single point with band energies (8 atoms, 75 k-points, with a search for the band edges over many further k-points): 32 s on 16 vCPUs (Intel Xeon).", "Together these used 13 vCPU-minutes."]}}